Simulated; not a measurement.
{"series": "Capture at the levels of N_i in 4H-SiC", "what_changes": "the charge", "about": "These values are gathered from the members' own records, and the series may have further members that aren't given here. A pair of members is compared in the methods that have both. The methods disagree on it if two put it in opposite orders, each by more than any stated margin, and it's otherwise too close to tell if one is within that margin. Signs are counted likewise. A percentage is null where the mean size is within the margin. Agreement between methods doesn't show that they're right.", "quantities": [{"quantity": "the level above the valence band, in eV", "methods_and_checks": ["DFT, in supercells of 120 to 224 sites, with the screened hybrid HSE06, r²SCAN with 1/ε∞ of exact exchange (DD-r²SCAN), the middle-range hybrid HISS and plain r²SCAN. Each has its own band edges and its own curves, along the line between the two charges' minima. A small v is a vacancy. HSE06's levels passed their lab check, missing 55 measured ones, mostly in Si, Ge and GaN, by 0.13 eV on average (10% of the gap), while HISS's and r²SCAN's failed it. HSE06's differences within a host missed by 0.14 eV, nearly their own mean size, its only three in oxides were about 0.4 eV too shallow, and no gate oxide or silicon nitride was checked."], "members": [{"member": "(+2/+1)", "note": "It's outside the gap in r²SCAN."}, {"member": "(+1/0)", "HSE06": 0.96, "DD-r²SCAN": 0.99, "HISS": 1.12, "r²SCAN": 0.58}]}, {"quantity": "the mean of the two charges' relaxation energies, in eV", "methods_and_checks": ["DFT, in supercells of 120 to 224 sites, with the screened hybrid HSE06, r²SCAN with 1/ε∞ of exact exchange (DD-r²SCAN), the middle-range hybrid HISS and plain r²SCAN. Each has its own band edges and its own curves, along the line between the two charges' minima. A small v is a vacancy. These missed their lab check: 20 in HSE06, mostly in GaN, were too large by 0.17 eV on average (53% of their mean), as an offset and not a factor, though changes within a host were good to 28%."], "members": [{"member": "(+2/+1)"}, {"member": "(+1/0)", "HSE06": 0.47, "DD-r²SCAN": 0.47, "r²SCAN": 0.41}]}, {"quantity": "the classical barrier to capturing a hole, in eV, where the level is in the gap and the curves give one under 2.5", "methods_and_checks": ["DFT, in supercells of 120 to 224 sites, with the screened hybrid HSE06, r²SCAN with 1/ε∞ of exact exchange (DD-r²SCAN), the middle-range hybrid HISS and plain r²SCAN. Each has its own band edges and its own curves, along the line between the two charges' minima. A small v is a vacancy. These missed their lab check: half of 16 in HSE06 were 0.12 to 2.3 eV where the measured activation energy is under 0.09, so a high one doesn't show that the real capture is slow."], "members": [{"member": "(+2/+1)"}, {"member": "(+1/0)"}]}]}